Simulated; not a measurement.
{"formula": "ScCu", "space_group": "Pm-3m", "property": "relaxed structure and ground state", "method": {"name": "rev-vdW-DF2", "program": "VASP 6.6.1", "in_general": "The crystal is relaxed with density functional theory in VASP, a plane-wave PAW code, using rev-vdW-DF2, a nonlocal van der Waals functional, with spin. DFT starts from a learned potential's guess (PET-MAD or PET-OMat) where that lies near the starting structure, and from the starting structure too where the guess goes far. A few collinear magnetic orders are tried wherever a moment survives, and the relaxation keeps the starting symmetry unless such an order lowers it. All this is at 0 K, for perfectly ordered crystals, without zero-point energy, spin–orbit coupling or a Hubbard U. VASP gives the energies, forces and stresses, and our own optimiser moves the atoms and the cell, with the stress corrected for the finite cutoff."}, "structure": {"cell": {"a": 3.233}, "sites": [["Sc", "1a", 0, 0, 0], ["Cu", "1b", 0.5, 0.5, 0.5]], "relaxed_in": "rev-vdW-DF2", "starting_structure": "a measured one from the Crystallography Open Database", "before_relaxation": {"space_group": "Pm-3m", "cell": {"a": 3.256}, "sites": [["Sc", "1a", 0, 0, 0], ["Cu", "1b", 0.5, 0.5, 0.5]]}}, "values": {"volume_Å3_per_atom": 16.89, "density_g_per_cm3": 5.33, "formation_energy_eV_per_atom": -0.31, "band_gap_eV": 0.0, "magnetic_order": "none"}, "measured": ["Measured at an unlisted temperature: a = 3.256 Å (Transactions of the Metallurgical Society of AIME 224, 1082, 1962; COD 1523972). The relaxed volume is 2.1% smaller."], "notes_on_the_results": {"notes": ["Relaxed ScCu: space group Pm-3m, 2 atoms in the primitive cell, 16.89 Å³ per atom, 5.33 g/cm³", "Neighbours: Sc has 8 Cu at 2.80 Å and 6 Sc at 3.23 Å. Cu has 8 Sc at 2.80 Å and 6 Cu at 3.23 Å.", "Formation energy: −0.310 eV per atom, from hcp Sc (space group P6_3/mmc) and fcc Cu (space group Fm-3m).", "Magnetism: no moments. No lower state came from starting with parallel spins.", "Band gap (rev-vdW-DF2): none, so it is a metal. The density of states at the Fermi level, averaged over about 0.1 eV, is 0.64 per eV per atom."]}, "run_times": {"this_calculation": ["VASP, rev-vdW-DF2 single point, 3 runs (2 atoms, light settings): from 9 s (1,372 k-points) to 20 s (1,372 k-points, spin-polarised) on 16 vCPUs, summing to 44 s.", "The learned potential PET-OMat, finite-difference Hessian to precondition DFT's relaxation, 2 runs (2 atoms): 8 s each on 4 vCPUs (Intel Xeon).", "VASP, rev-vdW-DF2 relaxation, 2 runs (2 atoms, 3 steps): 32 s (1,372 k-points) and 40 s (3,456 k-points) on 16 vCPUs (AMD EPYC).", "VASP, rev-vdW-DF2 single point with band energies (2 atoms, 1,372 k-points, bands at 140 k-points): 20 s on 16 vCPUs (Intel Xeon).", "Together these used 37 vCPU-minutes."]}}